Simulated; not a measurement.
{"formula": "K6LiFe24S26Cl", "space_group": "Pmm2", "property": "magnetic ground state among collinear orders", "method": {"name": "r²SCAN", "program": "dft", "known_error": "On insulators without a U in our tests, it told rightly whether a magnet has a net moment or is an antiferromagnet in 124 of 135, missed measured ordered moments by 0.4 μB on average, and gave an order to 9 of 22 that really have none. Its competing phases and elements may have used any of our builds. Put on one zero, their energies agreed within 0.13 meV per atom in nine of ten, but about one magnetic run in fifty ended in another state."}, "notes": ["The moments are spins alone, and a site's is that within a sphere whose radius is about 0.4 of its atom's shortest bond.", "A label such as Fe4 counts that element's sites, in the structure's order."], "caution": "Some of these results are doubtful; see the notes after them.", "structure": {"cell": {"a": 10.343, "b": 10.375, "c": 10.696}, "sites": [["K", "1a", 0, 0, 0], ["K", "1a", 0, 0, 0.4104], ["K", "2e", 0.3001, 0, 0.7042], ["K", "2g", 0, 0.2984, 0.7058], ["Li", "1d", 0.5, 0.5, 0.2039], ["Fe", "4i", 0.1259, 0.3731, 0.0717], ["Fe", "4i", 0.1257, 0.3736, 0.3395], ["Fe", "4i", 0.3737, 0.1253, 0.0753], ["Fe", "4i", 0.3741, 0.1249, 0.3366], ["Fe", "4i", 0.3744, 0.3748, 0.8372], ["Fe", "4i", 0.3746, 0.3746, 0.5747], ["S", "1b", 0, 0.5, 0.4758], ["S", "1b", 0, 0.5, 0.9361], ["S", "1c", 0.5, 0, 0.4718], ["S", "1c", 0.5, 0, 0.9382], ["S", "1d", 0.5, 0.5, 0.4384], ["S", "1d", 0.5, 0.5, 0.9715], ["S", "2e", 0.2483, 0, 0.2067], ["S", "2f", 0.2464, 0.5, 0.2055], ["S", "2f", 0.2509, 0.5, 0.7067], ["S", "2g", 0, 0.252, 0.2058], ["S", "2h", 0.5, 0.2494, 0.2064], ["S", "2h", 0.5, 0.2506, 0.7065], ["S", "4i", 0.2346, 0.2353, 0.9427], ["S", "4i", 0.2352, 0.2372, 0.469], ["Cl", "1a", 0, 0, 0.7047]], "relaxed_in": "r²SCAN", "starting_structure": "a measured one from the Crystallography Open Database"}, "values": {"magnetic_order": "ferrimagnetic", "kind_of_order_is_decided_in_this_method": true, "net_moment_μB_per_formula_unit": 0.0, "site_moments_μB": {"Fe4": 2.97, "Fe3": -3.13, "Fe2": -3.1, "Fe1": 3.1, "Fe6": 3.13, "Fe5": -2.96, "S5": 0.16, "S6": -0.13, "S3": 0.13, "S4": -0.15, "S1": -0.17, "S2": 0.16, "S12": 0.03}, "list_of_orders": [{"order": "spins opposed in none of the Fe–Fe pairs at 2.67 Å, half at 2.72 Å and 1/3 at 4.58 Å", "energy_meV_per_magnetic_atom": -117}, {"order": "spins opposed in none of the Fe–Fe pairs at 2.67 Å, half at 2.72 Å and 2/3 at 4.58 Å", "energy_meV_per_magnetic_atom": -113}, {"order": "the ground state's order (spins opposed in 1/3 of the Fe–Fe pairs at 2.67 Å, 1/3 at 2.72 Å and 1/3 at 4.58 Å)", "energy_meV_per_magnetic_atom": -111}, {"order": "spins opposed in none of the Fe–Fe pairs at 2.67 Å, half at 2.72 Å and half at 4.58 Å", "energy_meV_per_magnetic_atom": -105}, {"order": "spins opposed in all of the Fe–Fe pairs at 2.67 Å, none at 2.72 Å and half at 4.58 Å", "energy_meV_per_magnetic_atom": -74}, {"order": "parallel spins", "energy_meV_per_magnetic_atom": 0}]}, "ground_state": {"method": "r²SCAN", "program": "dft", "energy_above_hull_meV_per_atom": 0}, "notes_on_the_results": {"notes": ["By their coarse meshes of k-points, the list's energies can be several meV off.", "The crystal's structure is within 0.1 Å of space group P4/mmm.", "The crystal's relaxation began in space group Pm-3m with 58 atoms in the primitive cell, and didn't keep that symmetry.", "Its opposed Fe moments are equal, as in an antiferromagnet, and it counts as ferrimagnetic only because no symmetry relates their sites. Spins are parallel out to 2.63 Å, and opposed in all of the Fe3–Fe4 pairs at 2.80 Å and in all of the Fe5–Fe6 pairs at 2.81 Å.", "This is the lowest state found from 79 collinear starts. The list's distances and energies, per Fe, are from rougher runs with fewer k-points, on the structure relaxed from parallel spins. With the two compared states relaxed and with the full k-points, this state lies 174 meV per Fe below parallel spins. The order that is lowest in the list ends 5.1 meV per Fe above this one. The list leaves out further states, from −107 up.", "Without a U, the gap in r²SCAN of a compound with moments on an open d shell can be several times too narrow."]}}